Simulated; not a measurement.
{"formula": "Sr2CuAgAs2", "space_group": "P-6m2", "property": "surface energy and band edges", "of": {"face": "(1 0 -1 2)", "terminations": ["CuAs, with 2 Sr at 0.47 Å beneath it as cut", "AgAs, with 2 Sr at 0.47 Å beneath it as cut"]}, "method": {"name": "r²SCAN on a slab, with HSE06 for the band edges that are marked so", "program": "dft", "known_error": "In our tests on ten faces, ionisation energies were on average 0.4 eV off in HSE06 and 0.8 in r²SCAN, and up to 1.1 and 1.7 too low (MgO), and seven faces' affinities 0.3 and 0.4 eV off on average, and up to 0.9 and 1.2; the surface energy is untested."}, "notes": ["The band edges are the crystal's own, and leave out the face's states in the gap, which either side may hold.", "The slab's two sides differ, so its energy and stress are their means, and any pair of numbers is in the order of the terminations.", "The slab is bare and stoichiometric. A learned potential (PET-OMat) chose its cut and starting positions, from which r²SCAN relaxed it, with its middle held. A reconstruction may have been missed."], "caution": "Some of these results are doubtful; see the notes after them.", "values": {"mean_surface_energy_J_per_m2": 0.74, "ionisation_energy_eV": [3.0, 2.94], "electron_affinity_eV": [2.8, 2.73], "ionisation_energy_hse06_eV": [3.15, 3.09], "electron_affinity_hse06_eV": [2.57, 2.52], "empty_surface_states_below_conduction_bottom_eV": 0.2, "mean_tensile_surface_stress_averaged_over_directions_N_per_m": 0.3, "outer_atoms_move_out_from_slab_middle_A": [{"Cu": -0.39, "As": -0.02}, {"Ag": 0.12, "As": -0.27}]}, "structure": {"cell": {"a": 4.407, "c": 8.458}, "sites": [["Sr", "2g", 0, 0, 0.2474], ["Cu", "1c", "1/3", "2/3", 0], ["Ag", "1f", "2/3", "1/3", 0.5], ["As", "1d", "1/3", "2/3", 0.5], ["As", "1e", "2/3", "1/3", 0]], "relaxed_in": "r²SCAN", "starting_structure": "a calculated one from the Open Quantum Materials Database", "slab": {"atoms": 42, "thickness_A": 19.8, "surface_cell": {"a": 4.41, "b": 11.39, "gamma": 90.0}}}, "ground_state": {"method": "r²SCAN", "program": "dft", "energy_above_hull_meV_per_atom": 26, "magnetic_order": "none"}, "notes_on_the_results": {"notes": ["Those differ slightly, which adds to the error of any difference between the runs, and can by itself fail a check.", "The cut breaks 11.9 Sr–As (3.29 to 3.32 Å), 2.0 Ag–As (2.54 Å) and 2.0 Cu–As (2.54 Å) bonds per nm², besides 6.0 Sr–Ag (3.32 Å) and 6.0 Sr–Cu (3.29 Å) contacts, for the two new faces together.", "The remaining notes are on the crystal's structure and ground state.", "In r²SCAN, a gap as narrow as this crystal's is often half the real one, or less."]}, "run_times": {"this_property": ["The learned potential PET-OMat, first guess at the structure, which DFT may not use (6 atoms): 8 s on 4 vCPUs (AMD EPYC).", "The learned potential PET-OMat, screening and relaxations of candidate slabs, 3 runs (at most 128 atoms): from 21 s (1 face) to 4.1 min (13 faces) on 16 vCPUs (AMD EPYC), summing to 5.8 min.", "r²SCAN relaxation in a fixed cell, 4 runs (cell with vacuum): from 27 s (42 atoms, 6 k-points, 5 steps) to 1.9 min (66 atoms, 6 k-points, 5 steps) on 16 vCPUs, summing to 4.5 min.", "r²SCAN single point, 8 runs: from 30 s (42 atoms, 6 k-points, cell with vacuum) to 2.5 min (42 atoms, 65 k-points, cell with vacuum) on 16 vCPUs (Intel Xeon), summing to 10 min.", "r²SCAN single point, 5 runs: from 45 s (6 atoms, 252 k-points) to 3.0 min (6 atoms, 1,495 k-points) on 4 vCPUs, summing to 6.5 min.", "r²SCAN single point with band energies, 2 runs (cell with vacuum): 3.1 min (42 atoms, 21 k-points, bands at 21 k-points) and 4.3 min (66 atoms, 12 k-points, bands at 14 k-points) on 16 vCPUs (Intel Xeon).", "r²SCAN single point with band energies, 2 runs (6 atoms, bands at 1 k-point): 12 s (144 k-points) and 12 s (196 k-points) on 4 vCPUs (Intel Xeon).", "HSE06 single point, 3 runs: from 25 s (6 atoms, 144 k-points) to 5.6 min (42 atoms, 6 k-points, cell with vacuum) on 16 vCPUs (Intel Xeon), summing to 10 min.", "HSE06 single point with band energies (6 atoms, 144 k-points, bands at 3 k-points): 29 s on 16 vCPUs (AMD EPYC).", "r²SCAN single point, 4 runs (cell with vacuum): from 90 s (24 atoms, 104 k-points) to 17 min (36 atoms, 104 k-points) on 16 vCPUs, summing to 27 min.", "r²SCAN single point (24 atoms, 15 k-points, cell with vacuum): 2.4 min on 4 vCPUs (Intel Xeon).", "r²SCAN relaxation in a fixed cell, 3 runs (cell with vacuum): from 5.1 min (24 atoms, 15 k-points, 4 steps) to 9.0 min (36 atoms, 45 k-points, 5 steps) on 16 vCPUs, summing to 19 min.", "HSE06 single point (24 atoms, 15 k-points, cell with vacuum): 8.0 min on 16 vCPUs (Intel Xeon).", "Together these used 25 vCPU-hours.", "These runs were for 3 cuts of its faces together."]}}